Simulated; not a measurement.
{"material": "amorphous Al₀.₅Ga₀.₅O₀.₉₁N₀.₃₉ on monolayer WS₂", "family": "amorphous insulators on monolayer channels", "design": {"channel": "WS2", "host": "Al", "guest": "Ga", "share": 0.5, "nitrogen": 0.3}, "what": "one periodic stack of amorphous Al₀.₅Ga₀.₅O₀.₉₁N₀.₃₉ and monolayer WS₂, with two interfaces", "formula": "Al31Ga31W12H8N26O58S24", "method": "A stack is periodic, with one perfect trigonal prismatic sheet of 12 formula units between the two faces of a film of the insulator. The film was melted and quenched alone by the learned potential PET-MAD, with every mass set to 25 u, and four hydrogens on each face, which extra anions balance (two H₂O in an oxide). Restraints kept it within 21 Å, the anions apart, and each hydrogen on an anion near its face. That potential, with D3's dispersion, laid the sheet on the film and set the stack's height. Then r²SCAN+rVV10 relaxed its atoms for up to about eight steps at Γ, and r²SCAN at one other k-point lined up the sheet and the film's middle by the potentials at their atoms. The insulator's edges are medians over 6 cells of the glass alone, which PET-MAD quenched and r²SCAN relaxed. They are from PBE0 with 1/ε∞ of exact exchange, in one snapshot of PET-MAD's zero-point and 300 K vibrations. The sheet is cut from the 2H crystal, as r²SCAN+rVV10 relaxes that. Its edges are the free sheet's in HSE06, each moved as spin–orbit coupling moves r²SCAN's. The code is our DFT code, but for the crystal, the spin–orbit shifts and the glass's ε∞, which are VASP's.", "check_against_measurements": {"summary": "This method failed its check, against 20 barriers for holes by photoemission on MoS₂ and WS₂ of one or more layers. A change of insulator was 1.31 eV off (root mean square), where 0.5 was allowed and predicting no change gives 1.28. The values were 1.0 eV off, and the worst, one each of TiO₂ and ZnO, 2.5 eV. Three changes of channel on silica were 0.95 eV off, against 0.57. Six conduction edges by internal photoemission were from 0.4 eV too low to 1.4 eV too high. These figures are from before hydrogen was tethered to the anions in the melt. The channel's gap, which the barrier for electrons subtracts, is unchecked, as are the density, the permittivity and the bonds.", "properties": {}}, "caveats": ["The barriers rest on the dipoles of the film's faces, which the potential and the assumed amount of hydrogen set, and the standard errors leave that out. The potential feels no long-range field, and nothing keeps a film unpolarised. So a stack's barriers are for the film's middle, between faces whose own can differ by 2 eV. An insulator that is grown on a sheet may meet it quite differently, and its screening of the sheet's gap isn't included.", "A stack has a gap if r²SCAN gives it over 0.3 eV at its one k-point. The others are averaged in, and the mean is unsound if they are the majority.", "By our own rule, a cell is partly crystallised if its cations' strongest Bragg peak is over half a perfect crystal's. Glassy ones have 0.15 to 0.4 of it, and some lie between.", "The hybrid's gaps of these glasses can miss those of real films by about 2 eV either way. Silica's is 9.9 eV against a measured 8.9 (Afanas'ev and Stesmans, 2000).", "The quick quench leaves defects in some films, such as molecules of water, or silicon with under four anions."], "against_photoemission": "This very pair wasn't compared. In the check's Al₂O₃ on monolayer WS₂, the barrier for holes is 0.32 eV above one group's measured value. Nitrogen moves the valence edge, and this design may miss by another amount.", "this_stack": {"electron_barrier_ev": 1.104, "hole_barrier_ev": 1.088, "r2scan_gap_at_one_k_point_ev": 0.87}, "mean_of_all_stacks": {"electron_barrier_ev": 0.538, "hole_barrier_ev": 1.65, "percent_with_a_gap": 100.0}, "partly_crystallised": false, "strongest_bragg_peak_of_the_cations": 0.227, "closest_pair_across_without_hydrogen": {"atoms": "S–Ga", "angstrom": 2.45}, "hydrogens_on_no_anion": 0, "oxygens_with_two_or_more_hydrogens": 0, "quench_ps": 15.0, "structure_from_learned_potential": {"lattice_angstrom": [[10.97, 0.0, 0.0], [-5.485, 9.5, 0.0], [0.0, 0.0, 26.778]], "sites_fractional": [["W", 0.1678, 0.6071, 0.0492], ["S", 0.8352, 0.2743, 0.9903], ["S", 0.8316, 0.27, 0.1067], ["W", 0.3345, 0.9397, 0.0482], ["S", 0.0009, 0.6058, 0.9908], ["S", 0.001, 0.6069, 0.1077], ["W", 0.168, 0.1066, 0.0479], ["S", 0.8366, 0.7718, 0.9901], ["S", 0.835, 0.7749, 0.1067], ["W", 0.3354, 0.4405, 0.0488], ["S", 0.0026, 0.109, 0.9894], ["S", 0.0005, 0.1048, 0.106], ["W", 0.5013, 0.7727, 0.0473], ["S", 0.1666, 0.4397, 0.9916], ["S", 0.1685, 0.4402, 0.1073], ["W", 0.5017, 0.2741, 0.0481], ["S", 0.1679, 0.9392, 0.9899], ["S", 0.169, 0.9416, 0.1068], ["W", 0.669, 0.607, 0.0485], ["S", 0.3347, 0.2741, 0.9899], ["S", 0.3346, 0.273, 0.1065], ["W", 0.8357, 0.9399, 0.0468], ["S", 0.5032, 0.6063, 0.9902], ["S", 0.5022, 0.6084, 0.1067], ["W", 0.6671, 0.1052, 0.0476], ["S", 0.3334, 0.7724, 0.9899], ["S", 0.3373, 0.775, 0.1068], ["W", 0.8341, 0.4404, 0.0493], ["S", 0.5012, 0.1069, 0.9896], ["S", 0.5013, 0.1073, 0.106], ["W", 0.002, 0.7732, 0.0489], ["S", 0.6692, 0.4402, 0.9901], ["S", 0.6666, 0.4408, 0.1067], ["W", 0.001, 0.2724, 0.0491], ["S", 0.6676, 0.9401, 0.9888], ["S", 0.6691, 0.9378, 0.1043], ["O", 0.8302, 0.6984, 0.4646], ["Ga", 0.3762, 0.5201, 0.8298], ["O", 0.3117, 0.6438, 0.8011], ["O", 0.2962, 0.7399, 0.5165], ["O", 0.2547, 0.4893, 0.2976], ["Ga", 0.6048, 0.9691, 0.2594], ["O", 0.7657, 0.5919, 0.8537], ["Al", 0.9456, 0.6519, 0.8388], ["Al", 0.4016, 0.2321, 0.8114], ["O", 0.9769, 0.0729, 0.816], ["N", 0.8818, 0.2646, 0.2479], ["O", 0.107, 0.394, 0.3889], ["O", 0.6905, 0.4611, 0.4097], ["O", 0.0946, 0.4914, 0.5655], ["O", 0.1351, 0.0628, 0.8863], ["O", 0.5668, 0.1976, 0.4027], ["N", 0.7567, 0.1598, 0.58], ["O", 0.3836, 0.5216, 0.5958], ["Ga", 0.3476, 0.3384, 0.4789], ["Al", 0.877, 0.1094, 0.7744], ["Ga", 0.5218, 0.4801, 0.5777], ["O", 0.6966, 0.5714, 0.7251], ["Ga", 0.9376, 0.4745, 0.5296], ["Al", 0.3364, 0.9901, 0.3099], ["O", 0.2661, 0.9837, 0.5669], ["O", 0.2692, 0.7832, 0.3131], ["O", 0.9148, 0.7736, 0.6166], ["Al", 0.3704, 0.545, 0.6628], ["Al", 0.9645, 0.3789, 0.8218], ["O", 0.8388, 0.3361, 0.3811], ["Al", 0.2992, 0.8462, 0.5713], ["O", 0.3582, 0.1572, 0.2783], ["Al", 0.7797, 0.0342, 0.4482], ["O", 0.4977, 0.1296, 0.5058], ["Al", 0.8873, 0.7473, 0.404], ["N", 0.0403, 0.8402, 0.8301], ["Al", 0.3591, 0.8279, 0.3848], ["O", 0.6415, 0.0031, 0.6583], ["Al", 0.3527, 0.1329, 0.5328], ["N", 0.9835, 0.1315, 0.4495], ["Ga", 0.0697, 0.3611, 0.7055], ["N", 0.7943, 0.8642, 0.886], ["Al", 0.0323, 0.5963, 0.7429], ["O", 0.4032, 0.3107, 0.5463], ["O", 0.6251, 0.0182, 0.1942], ["N", 0.055, 0.9188, 0.7071], ["O", 0.4864, 0.7855, 0.3512], ["O", 0.1475, 0.9198, 0.292], ["Ga", 0.6635, 0.2198, 0.3433], ["O", 0.6324, 0.4715, 0.6298], ["Ga", 0.2305, 0.5985, 0.4715], ["Ga", 0.0715, 0.7274, 0.3058], ["Al", 0.5517, 0.51, 0.3977], ["O", 0.9932, 0.6056, 0.6808], ["N", 0.1912, 0.5031, 0.6636], ["N", 0.7072, 0.6775, 0.3652], ["Al", 0.9612, 0.0152, 0.699], ["Ga", 0.9357, 0.143, 0.2756], ["O", 0.9216, 0.3037, 0.6556], ["Ga", 0.3547, 0.6732, 0.3006], ["O", 0.6788, 0.3154, 0.2073], ["Ga", 0.0718, 0.3225, 0.4551], ["N", 0.963, 0.6467, 0.3661], ["N", 0.2666, 0.1308, 0.47], ["N", 0.0381, 0.3142, 0.8693], ["Al", 0.0731, 0.5572, 0.6289], ["O", 0.3206, 0.9714, 0.3755], ["Al", 0.1278, 0.9046, 0.7657], ["N", 0.5396, 0.074, 0.296], ["N", 0.6924, 0.38, 0.303], ["O", 0.4039, 0.1373, 0.8703], ["Ga", 0.1379, 0.2251, 0.8519], ["O", 0.7325, 0.8677, 0.5807], ["Ga", 0.5484, 0.2411, 0.2592], ["O", 0.026, 0.4784, 0.4658], ["N", 0.5726, 0.3285, 0.7826], ["O", 0.1813, 0.7501, 0.6193], ["Ga", 0.9475, 0.2061, 0.603], ["O", 0.9076, 0.532, 0.5905], ["O", 0.9576, 0.932, 0.5254], ["Al", 0.2217, 0.3735, 0.3467], ["Ga", 0.233, 0.652, 0.8655], ["Al", 0.6509, 0.9645, 0.5956], ["Ga", 0.4025, 0.0734, 0.4361], ["O", 0.1024, 0.2473, 0.5688], ["O", 0.4869, 0.9054, 0.5678], ["Ga", 0.6819, 0.7066, 0.8525], ["Al", 0.2323, 0.9772, 0.8558], ["O", 0.79, 0.9544, 0.7344], ["Al", 0.6982, 0.5148, 0.7901], ["Al", 0.9801, 0.0697, 0.3837], ["Ga", 0.6792, 0.8308, 0.3457], ["O", 0.2939, 0.8457, 0.8505], ["O", 0.5131, 0.7066, 0.6945], ["Ga", 0.0604, 0.796, 0.6606], ["N", 0.8081, 0.2222, 0.7923], ["Al", 0.9699, 0.9462, 0.8577], ["O", 0.5247, 0.4868, 0.4631], ["Al", 0.7287, 0.3144, 0.4339], ["N", 0.7596, 0.9465, 0.284], ["O", 0.7911, 0.9957, 0.3827], ["Ga", 0.8506, 0.4174, 0.2585], ["Al", 0.2146, 0.4263, 0.5626], ["Ga", 0.4947, 0.8628, 0.4981], ["N", 0.3101, 0.3292, 0.8225], ["O", 0.0512, 0.4529, 0.7615], ["Ga", 0.6685, 0.2375, 0.7599], ["O", 0.3819, 0.4107, 0.3749], ["Al", 0.7929, 0.5971, 0.5996], ["N", 0.2449, 0.4358, 0.4909], ["O", 0.9798, 0.6017, 0.2568], ["N", 0.7581, 0.3956, 0.4986], ["O", 0.4412, 0.9192, 0.4414], ["N", 0.3544, 0.5966, 0.8918], ["N", 0.6592, 0.8676, 0.4786], ["Al", 0.5885, 0.404, 0.6937], ["Al", 0.3408, 0.8129, 0.7869], ["O", 0.471, 0.7711, 0.2467], ["O", 0.9469, 0.0471, 0.6349], ["N", 0.056, 0.1046, 0.2275], ["N", 0.6903, 0.6058, 0.5452], ["N", 0.085, 0.1744, 0.3283], ["O", 0.0332, 0.5587, 0.8568], ["Ga", 0.7207, 0.2081, 0.6487], ["Ga", 0.6829, 0.206, 0.5248], ["Ga", 0.7564, 0.2001, 0.1934], ["O", 0.2242, 0.664, 0.4081], ["Ga", 0.0235, 0.5127, 0.3915], ["O", 0.8857, 0.5592, 0.781], ["Al", 0.9119, 0.9184, 0.5897], ["Al", 0.7006, 0.5264, 0.4842], ["N", 0.5647, 0.6072, 0.8015], ["Al", 0.0641, 0.0259, 0.4727], ["O", 0.0206, 0.1845, 0.7274], ["O", 0.1778, 0.7705, 0.7552], ["N", 0.6356, 0.2654, 0.6924], ["O", 0.0049, 0.9306, 0.4098], ["O", 0.2781, 0.052, 0.7919], ["O", 0.4992, 0.9282, 0.7595], ["Ga", 0.7671, 0.536, 0.3447], ["O", 0.4385, 0.4485, 0.6973], ["Ga", 0.1644, 0.0959, 0.2827], ["Ga", 0.7432, 0.7842, 0.5144], ["O", 0.7473, 0.1697, 0.4638], ["Ga", 0.6022, 0.8975, 0.7149], ["Al", 0.5575, 0.6047, 0.7339], ["H", 0.109, 0.1897, 0.2048], ["H", 0.4343, 0.756, 0.2131], ["H", 0.0114, 0.0196, 0.2044], ["H", 0.7662, 0.886, 0.2563], ["H", 0.7552, 0.9298, 0.8908], ["H", 0.0797, 0.3791, 0.899], ["H", 0.3223, 0.5302, 0.9212], ["H", 0.4227, 0.1828, 0.9022]]}, "structure_after_r2scan": {"lattice_angstrom": [[10.97, 0.0, 0.0], [-5.485, 9.5, 0.0], [0.0, 0.0, 26.778]], "sites_fractional": [["W", 0.1605, 0.5806, 0.0477], ["S", 0.8274, 0.2472, 0.9891], ["S", 0.8251, 0.2454, 0.1054], ["W", 0.3275, 0.9139, 0.0473], ["S", 0.9939, 0.5801, 0.9887], ["S", 0.9939, 0.581, 0.1064], ["W", 0.1605, 0.0807, 0.0464], ["S", 0.8292, 0.7463, 0.9878], ["S", 0.8273, 0.7481, 0.1053], ["W", 0.3282, 0.4143, 0.047], ["S", 0.9943, 0.0822, 0.9877], ["S", 0.9926, 0.0777, 0.1049], ["W", 0.4937, 0.7463, 0.046], ["S", 0.1593, 0.4131, 0.9895], ["S", 0.1618, 0.4138, 0.1062], ["W", 0.4943, 0.2476, 0.0466], ["S", 0.161, 0.9133, 0.9883], ["S", 0.1608, 0.9148, 0.1056], ["W", 0.6612, 0.5809, 0.0465], ["S", 0.3273, 0.2478, 0.988], ["S", 0.3274, 0.2469, 0.1054], ["W", 0.8272, 0.913, 0.0455], ["S", 0.4949, 0.5801, 0.9878], ["S", 0.4948, 0.5813, 0.1053], ["W", 0.6586, 0.0782, 0.0469], ["S", 0.3258, 0.7469, 0.9884], ["S", 0.329, 0.7476, 0.1059], ["W", 0.8268, 0.4149, 0.0475], ["S", 0.4935, 0.0795, 0.9881], ["S", 0.4934, 0.0813, 0.1054], ["W", 0.9944, 0.7469, 0.0473], ["S", 0.6618, 0.4142, 0.9878], ["S", 0.6593, 0.4154, 0.1051], ["W", 0.9941, 0.2461, 0.0476], ["S", 0.6596, 0.9136, 0.9872], ["S", 0.661, 0.9105, 0.1039], ["O", 0.8309, 0.7026, 0.4646], ["Ga", 0.3806, 0.5301, 0.8302], ["O", 0.3187, 0.6566, 0.8014], ["O", 0.2973, 0.748, 0.5161], ["O", 0.2548, 0.4937, 0.2982], ["Ga", 0.6079, 0.9719, 0.2595], ["O", 0.7686, 0.5996, 0.8541], ["Al", 0.948, 0.6594, 0.839], ["Al", 0.4033, 0.2407, 0.8118], ["O", 0.9766, 0.0791, 0.8173], ["N", 0.8869, 0.2687, 0.2478], ["O", 0.1086, 0.3987, 0.3897], ["O", 0.6903, 0.4646, 0.4092], ["O", 0.0965, 0.5005, 0.5654], ["O", 0.1376, 0.0703, 0.8874], ["O", 0.5688, 0.2023, 0.4026], ["N", 0.7581, 0.1667, 0.5802], ["O", 0.3856, 0.5297, 0.5958], ["Ga", 0.3497, 0.3462, 0.48], ["Al", 0.8789, 0.1168, 0.7748], ["Ga", 0.523, 0.4864, 0.5786], ["O", 0.6978, 0.5776, 0.7253], ["Ga", 0.9387, 0.4824, 0.53], ["Al", 0.339, 0.9936, 0.3096], ["O", 0.265, 0.9882, 0.5659], ["O", 0.2715, 0.7879, 0.313], ["O", 0.916, 0.7806, 0.6172], ["Al", 0.3712, 0.5515, 0.6631], ["Al", 0.9663, 0.3866, 0.8218], ["O", 0.8405, 0.3423, 0.3809], ["Al", 0.3004, 0.8525, 0.5713], ["O", 0.361, 0.1605, 0.2779], ["Al", 0.7813, 0.0401, 0.4487], ["O", 0.4996, 0.1365, 0.5058], ["Al", 0.8889, 0.752, 0.4043], ["N", 0.0433, 0.8484, 0.8308], ["Al", 0.3612, 0.8343, 0.3854], ["O", 0.6438, 0.0101, 0.6586], ["Al", 0.3547, 0.1394, 0.5331], ["N", 0.9856, 0.137, 0.4501], ["Ga", 0.069, 0.3678, 0.7058], ["N", 0.7963, 0.8704, 0.888], ["Al", 0.0354, 0.6049, 0.7435], ["O", 0.4051, 0.317, 0.5468], ["O", 0.6323, 0.0179, 0.1938], ["N", 0.0553, 0.9251, 0.7077], ["O", 0.4888, 0.7915, 0.3519], ["O", 0.1491, 0.9236, 0.2919], ["Ga", 0.6648, 0.2234, 0.3436], ["O", 0.6335, 0.4776, 0.6303], ["Ga", 0.233, 0.6046, 0.4719], ["Ga", 0.0739, 0.7317, 0.3065], ["Al", 0.554, 0.5152, 0.3981], ["O", 0.9961, 0.6125, 0.6811], ["N", 0.1905, 0.5056, 0.6621], ["N", 0.7097, 0.6823, 0.3654], ["Al", 0.9625, 0.0224, 0.6996], ["Ga", 0.9383, 0.1468, 0.2767], ["O", 0.9193, 0.3072, 0.6569], ["Ga", 0.3565, 0.6774, 0.3018], ["O", 0.683, 0.3157, 0.2066], ["Ga", 0.0732, 0.3282, 0.4565], ["N", 0.9641, 0.6505, 0.3665], ["N", 0.269, 0.1383, 0.4701], ["N", 0.0387, 0.3219, 0.8704], ["Al", 0.0755, 0.5656, 0.6289], ["O", 0.323, 0.9774, 0.3751], ["Al", 0.1293, 0.9128, 0.7663], ["N", 0.5425, 0.0778, 0.2954], ["N", 0.6945, 0.3831, 0.3025], ["O", 0.4059, 0.1473, 0.8712], ["Ga", 0.1385, 0.233, 0.8525], ["O", 0.7345, 0.8755, 0.5805], ["Ga", 0.5518, 0.244, 0.2588], ["O", 0.028, 0.4853, 0.4661], ["N", 0.5746, 0.3358, 0.783], ["O", 0.1841, 0.7578, 0.6197], ["Ga", 0.9481, 0.213, 0.6043], ["O", 0.9089, 0.5393, 0.5908], ["O", 0.9586, 0.9368, 0.5256], ["Al", 0.2229, 0.3784, 0.3476], ["Ga", 0.2363, 0.6616, 0.8648], ["Al", 0.6525, 0.9716, 0.5961], ["Ga", 0.4038, 0.0802, 0.4363], ["O", 0.1, 0.2546, 0.5678], ["O", 0.4884, 0.9126, 0.568], ["Ga", 0.6866, 0.7147, 0.8528], ["Al", 0.235, 0.9861, 0.8563], ["O", 0.7915, 0.9619, 0.7346], ["Al", 0.6999, 0.5222, 0.7903], ["Al", 0.9825, 0.0753, 0.3845], ["Ga", 0.6819, 0.836, 0.3469], ["O", 0.2981, 0.8559, 0.8514], ["O", 0.5137, 0.714, 0.6949], ["Ga", 0.0621, 0.8029, 0.6614], ["N", 0.8105, 0.2302, 0.7924], ["Al", 0.9724, 0.9533, 0.8587], ["O", 0.527, 0.4934, 0.4635], ["Al", 0.7303, 0.32, 0.434], ["N", 0.7628, 0.9502, 0.2848], ["O", 0.7936, 0.0027, 0.383], ["Ga", 0.8532, 0.4197, 0.2589], ["Al", 0.2151, 0.4338, 0.564], ["Ga", 0.4964, 0.8705, 0.4985], ["N", 0.3129, 0.3384, 0.8246], ["O", 0.0558, 0.4623, 0.7619], ["Ga", 0.6678, 0.2426, 0.7602], ["O", 0.3838, 0.4157, 0.3752], ["Al", 0.7942, 0.6041, 0.6007], ["N", 0.2466, 0.4428, 0.4917], ["O", 0.982, 0.6043, 0.2577], ["N", 0.7595, 0.4018, 0.4986], ["O", 0.4439, 0.9268, 0.4414], ["N", 0.3534, 0.6024, 0.8934], ["N", 0.6592, 0.872, 0.4783], ["Al", 0.5884, 0.4093, 0.6943], ["Al", 0.345, 0.8249, 0.7873], ["O", 0.4737, 0.7739, 0.2479], ["O", 0.9501, 0.0549, 0.6352], ["N", 0.0562, 0.1059, 0.2284], ["N", 0.6915, 0.6124, 0.5459], ["N", 0.0872, 0.1788, 0.3288], ["O", 0.0365, 0.567, 0.8566], ["Ga", 0.7197, 0.2142, 0.6493], ["Ga", 0.6848, 0.212, 0.5249], ["Ga", 0.7605, 0.2002, 0.1938], ["O", 0.2264, 0.6704, 0.4085], ["Ga", 0.0259, 0.5183, 0.3924], ["O", 0.8883, 0.5682, 0.781], ["Al", 0.9138, 0.9254, 0.5902], ["Al", 0.7019, 0.5324, 0.4853], ["N", 0.5691, 0.6164, 0.8019], ["Al", 0.0665, 0.032, 0.4735], ["O", 0.0231, 0.1917, 0.7282], ["O", 0.1809, 0.7796, 0.7556], ["N", 0.6309, 0.2677, 0.6926], ["O", 0.0063, 0.9358, 0.4102], ["O", 0.2795, 0.0602, 0.7923], ["O", 0.503, 0.9418, 0.7595], ["Ga", 0.7688, 0.5383, 0.3448], ["O", 0.4397, 0.456, 0.6975], ["Ga", 0.1684, 0.1007, 0.2835], ["Ga", 0.7441, 0.79, 0.5149], ["O", 0.7502, 0.1765, 0.4638], ["Ga", 0.6036, 0.9053, 0.7154], ["Al", 0.5592, 0.6117, 0.7341], ["H", 0.1071, 0.1881, 0.2043], ["H", 0.4408, 0.7543, 0.2138], ["H", 0.0099, 0.0181, 0.2068], ["H", 0.7705, 0.8894, 0.2574], ["H", 0.7583, 0.9382, 0.8883], ["H", 0.0898, 0.3963, 0.8968], ["H", 0.3076, 0.5242, 0.9191], ["H", 0.4126, 0.1968, 0.9016]]}, "definitions": "The barrier for holes is the channel's valence edge less the insulator's, and that for electrons is the insulator's conduction edge less the channel's. By our own rule, the glass's valence edge passes over one filled level for every 20 anions, which in oxides usually puts it 0.2 to 0.7 eV under the highest, and with nitrogen can put it further. Its conduction edge passes over up to as many empty levels that are spread over fewer than ten atoms.", "run_times": ["r²SCAN and HSE06 on the channel in our DFT code, 2 runs (3 to 12 atoms): 22 to 28 s each on 16 vCPUs (AMD EPYC, Intel Xeon).", "melt, quench and vibrations of the glass with PET-MAD, 6 runs (129 atoms): 1,003 to 2,839 s each on 4 vCPUs (AMD EPYC, Intel Xeon).", "r²SCAN relaxation of the glass in our DFT code, 6 runs (129 atoms): 113 to 293 s each on 16 vCPUs (AMD EPYC, Intel Xeon).", "levels of the glass in our DFT code, once with HSE06 and twice with dielectric-dependent PBE0, 6 runs (129 atoms): 234 to 451 s each on 16 vCPUs (AMD EPYC).", "melt and quench of the film with PET-MAD, 16 runs (154 atoms): 1,710 to 3,673 s each on 4 vCPUs (AMD EPYC, Intel Xeon).", "relaxation of the sheet on the film with PET-MAD and D3, 16 runs (190 atoms): 431 to 1,202 s each on 4 vCPUs (AMD EPYC, Intel Xeon).", "r²SCAN+rVV10 relaxation of the stack in our DFT code, 16 runs (190 atoms): 59 to 179 s each on 16 vCPUs (AMD EPYC, Intel Xeon)."]}